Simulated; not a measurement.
{"formula": "Ti14TaNb", "space_group": "Amm2", "property": "relaxed structure and formation energy", "method": {"name": "r²SCAN", "program": "dft", "known_error": "On alloys and other crystals with few anions or none in our tests, it missed measured formation enthalpies by 0.05 eV per atom and volumes by 1.5% on average. Its competing phases and elements may have used any of our builds. Put on one zero, their energies agreed within 0.13 meV per atom in nine of ten, but about one magnetic run in fifty ended in another state."}, "notes": ["The values with spin–orbit coupling rest on a further run, with no atom moved and the spins started along c. All the others leave it out.", "The hull is built from a list of measured and predicted phases of these elements, in the same method. Most of those were relaxed by a learned potential and then loosely by DFT, which in a few left the potential's cell as it was.", "In our tests the cohesive energies of 22 transition metals missed by 0.4 eV per atom on average, and a compound carries its elements' errors in proportion.", "The states at the Fermi level are averaged over about 0.1 eV.", "A label such as Ti1 counts that element's sites, in the structure's order.", "The formation energy is relative to ω-Ti (lower in r²SCAN than its usual form), bcc Ta and bcc Nb.", "Our list of phases has no other structure of this formula, so none was compared.", "r²SCAN can give a metal moments that are too large, or that the real one lacks, and can choose the wrong order."], "structure": {"cell": {"a": 9.103, "b": 9.238, "c": 6.654}, "sites": [["Ti", "2a", 0, 0, 0], ["Ti", "2a", 0, 0, 0.4201], ["Ti", "4c", 0.238, 0, 0.7038], ["Ti", "4c", 0.2693, 0, 0.1442], ["Ti", "4d", 0, 0.2174, 0.6986], ["Ti", "4e", 0.5, 0.239, 0.1592], ["Ti", "8f", 0.2462, 0.2258, 0.4255], ["Ta", "2b", 0.5, 0, 0.4285], ["Nb", "2b", 0.5, 0, 0.8804]], "relaxed_in": "r²SCAN", "before_relaxation": {"source": "a calculated one from the Alexandria database", "space_group": "Amm2", "cell": {"a": 9.056, "b": 9.191, "c": 6.66}, "sites": [["Ti", "2a", 0, 0, 0], ["Ti", "2a", 0, 0, 0.4158], ["Ti", "4c", 0.2373, 0, 0.7049], ["Ti", "4c", 0.2693, 0, 0.1412], ["Ti", "4d", 0, 0.2154, 0.6967], ["Ti", "4e", 0.5, 0.2401, 0.166], ["Ti", "8f", 0.2449, 0.2231, 0.4244], ["Ta", "2b", 0.5, 0, 0.4281], ["Nb", "2b", 0.5, 0, 0.8981]]}}, "values": {"formation_energy_eV_per_atom": 0.065, "energy_above_hull_meV_per_atom": 66, "cohesive_energy_eV_per_atom": 4.93, "band_gap_eV": 0.0, "states_at_fermi_level_per_eV_per_atom": 0.95, "unenhanced_sommerfeld_coefficient_mJ_per_K2_per_mol_of_atoms": 2.23, "density_g_per_cm3": 5.6, "volume_Å3_per_atom": 17.49, "magnetic_order": "antiferromagnetic", "kind_of_order_is_decided_in_this_method": true, "net_moment_μB_per_formula_unit": 0.0, "formation_energy_with_spin_orbit_eV_per_atom": 0.064, "band_gap_with_spin_orbit_eV": 0.0, "states_at_fermi_level_with_spin_orbit_per_eV_per_atom": 0.95, "dimensions_of_bonding": 3, "is_polar": true, "nearest_neighbours_Å": {"Ti–Ti": 2.63, "Ti–Nb": 2.66, "Ti–Ta": 2.83}, "neighbours": {"Ti1": "13 Ti (9 at 2.63 to 2.93 and 4 at 3.42 Å)", "Ti2": "13 Ti at 2.73 to 3.06 Å", "Ti3": "1 Nb at 2.66 Å, 11 Ti (9 at 2.79 to 2.95 and 2 at 3.40 Å) and 1 Ta at 3.01 Å", "Ti4": "9 Ti at 2.63 to 3.06 Å, 1 Nb at 2.74 Å and 1 Ta at 2.83 Å", "Ti5": "12 Ti (10 at 2.73 to 3.00 and 2 at 3.38 Å)", "Ti6": "10 Ti at 2.80 to 3.40 Å, 2 Nb at 2.82 and 2.88 Å and 2 Ta at 2.84 and 2.86 Å", "Ti7": "12 Ti at 2.75 to 3.42 Å, 1 Ta at 3.11 Å and 1 Nb at 3.44 Å", "Ta": "12 Ti at 2.83 to 3.11 Å and 1 Nb at 3.01 Å", "Nb": "12 Ti (8 at 2.66 to 2.88 and 4 at 3.44 Å) and 1 Ta at 3.01 Å"}, "lowest_mixture_of_other_formulas": [{"formula": "Ti", "share_of_atoms": 0.875}, {"formula": "Ta2Nb3", "space_group": "C2/m", "share_of_atoms": 0.104, "formation_energy_eV_per_atom": -0.005, "structure_is_by_analogy": true}, {"formula": "Ta", "space_group": "P-42_1m", "share_of_atoms": 0.021, "formation_energy_eV_per_atom": -0.01, "lies_below_the_elements_reference": true, "structure_is_from": "the Materials Project"}], "energy_above_that_mixture_meV_per_atom": 66}, "notes_on_the_results": {"notes": ["DFT reaches this structure both by itself and after a learned potential has taken the relaxation's first steps. No distortion of lower symmetry was looked for, except any that an order of spins or orbitals brings, so the crystal may be unstable against one."]}, "run_times": {"relaxation_and_ground_state": ["The learned potential PET-MAD, first guess at the structure, which DFT may not use (16 atoms): 14 s on 4 vCPUs (AMD EPYC).", "r²SCAN single point, 2 runs (16 atoms): 64 s (144 k-points, light settings) and 80 s (32 k-points, spin-polarised) on 4 vCPUs (Intel Xeon).", "r²SCAN single point, 63 runs (spin-polarised): from 30 s (16 atoms, 144 k-points, light settings) to 5.2 min (32 atoms, 72 k-points, light settings) on 16 vCPUs, summing to 1.9 h.", "r²SCAN relaxation, 3 runs (spin-polarised): from 47 s (16 atoms, 63 k-points, 6 steps) to 4.7 min (16 atoms, 144 k-points, 9 steps) on 16 vCPUs (Intel Xeon), summing to 8.3 min.", "r²SCAN single point (16 atoms, 32 k-points, spin-polarised): 13 min on 4 vCPUs (Intel Xeon).", "r²SCAN single point, 13 runs (16 atoms, 144 k-points, spin-polarised, light settings): 77 s to 22 min each on 16 vCPUs, summing to 2.1 h.", "r²SCAN single point with band energies (32 atoms, 384 k-points, bands at 102 k-points, spin-polarised): 7.5 min on 16 vCPUs (Intel Xeon).", "r²SCAN single point with density of states (32 atoms, 54 k-points, 432-point k-mesh for the density of states, spin-polarised): 74 s on 16 vCPUs (AMD EPYC).", "r²SCAN+SOC single point with density of states (32 atoms, 54 k-points, 432-point k-mesh for the density of states): 8.9 min on 16 vCPUs (Intel Xeon).", "Together these used 71 vCPU-hours."]}}